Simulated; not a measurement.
{"formula": "Ge2OF5", "space_group": "C2/m", "property": "electronic permittivity and Born charges", "method": {"name": "HSE06 perturbation theory, with the ions held, on the structure from r²SCAN", "program": "dft", "known_error": "In our tests of HSE06 on 19 crystals without moments, the electronic permittivity was typically 2% from the measured one, and at worst 35% too low."}, "notes": ["The indices and the reflectance, at normal incidence, hold well below the gap and above the vibrations, and the polarisability is by Clausius and Mossotti's relation. A single permittivity is a mean over directions, and the single index and the reflectance follow from the mean electronic permittivity. The principal indices are listed lowest first, and the birefringence is their spread.", "Tensors have x along a and y in the plane of a and b, and a Born tensor is that of the atom at its site's listed position, with a row for each direction of the field. An element's sites are numbered in the structure's order.", "The structure's stability wasn't tested in HSE06.", "The remaining notes are on the crystal's structure and ground state.", "The gap of a halide in r²SCAN is typically 25 to 35% too narrow, by our tests."], "structure": {"cell": {"a": 8.509, "b": 6.208, "c": 7.698, "beta": 116.32}, "sites": [["Ge", "2a", 0, 0, 0], ["Ge", "2c", 0, 0, 0.5], ["Ge", "4i", 0.4726, 0, 0.1728], ["O", "4g", 0, 0.3064, 0], ["F", "4i", 0.1076, 0, 0.2548], ["F", "4i", 0.2173, 0, 0.9933], ["F", "4i", 0.3032, 0, 0.6531], ["F", "8j", 0.0838, 0.2977, 0.7024]], "relaxed_in": "r²SCAN", "starting_structure": "a guess, made by putting other elements into another crystal's structure, and relaxing or resizing it with learned potentials"}, "values": {"electronic_permittivity": 2.72, "refractive_index": 1.65, "principal_refractive_indices": [1.618, 1.659, 1.668], "birefringence": 0.05, "reflectance_below_the_gap": 0.06, "electronic_polarisability_Å3_per_formula_unit": 7.92, "electronic_permittivity_tensor": [[2.64, 0, -0.05], [0, 2.78, 0], [-0.05, 0, 2.73]], "born_charges_e": [{"site": "Ge1", "mean": 4.14, "tensor": [[4.05, 0, -0.38], [0, 4.85, 0], [0.36, 0, 3.52]]}, {"site": "Ge2", "mean": 3.58, "tensor": [[3.15, 0, -0.16], [0, 3.55, 0], [0.05, 0, 4.03]]}, {"site": "Ge3", "mean": 4.07, "tensor": [[4.17, 0, 0.25], [0, 4.02, 0], [-0.33, 0, 4.02]]}, {"site": "O", "mean": -1.82, "tensor": [[-1.29, 0, 0.32], [0, -2.6, 0], [0.42, 0, -1.56]]}, {"site": "F1", "mean": -1.14, "tensor": [[-0.93, 0, 0.47], [0, -0.88, 0], [0.32, 0, -1.62]]}, {"site": "F2", "mean": -1.28, "tensor": [[-2.13, 0, -0.4], [0, -0.81, 0], [-0.36, 0, -0.91]]}, {"site": "F3", "mean": -1.23, "tensor": [[-1.74, 0, -0.8], [0, -0.65, 0], [-0.8, 0, -1.3]]}, {"site": "F4", "mean": -1.23, "tensor": [[-0.84, 0.28, 0.22], [0.31, -1.64, -0.72], [0.27, -0.64, -1.2]]}]}, "ground_state": {"method": "r²SCAN", "program": "dft", "energy_above_hull_meV_per_atom": 0, "magnetic_order": "none"}, "run_times": {"this_property": ["HSE06 single point (16 atoms, 16 k-points): 11 s on 16 vCPUs (AMD EPYC).", "HSE06 DFPT permittivity and Born charges with their ground state (16 atoms, 16 k-points, further k-points of its own for the field's response): 58 s on 16 vCPUs (Intel Xeon).", "Together these used 18 vCPU-minutes."]}}